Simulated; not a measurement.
{"formula": "CdZnSi2As4", "space_group": "I-4", "property": "Seebeck coefficient against doping and temperature", "of": {"carriers": "electrons"}, "method": {"name": "Boltzmann equation at a constant relaxation time, on HSE06's bands with spin–orbit coupling, as our own script fitted them to its levels and r²SCAN's", "program": "The DFT code and BoltzTraP2 26.3.1"}, "notes": ["BoltzTraP2 interpolated the bands from 338 k-points that symmetry leaves distinct, and misses further points near the edges by about 2 meV.", "Each mass is that of one parabolic band with as many electrons and the same conductivity or Seebeck coefficient.", "The values without an axis are for grains of all orientations side by side.", "While one sign of carrier conducts, the coefficient depends on how the relaxation time changes with energy, and not on its length. The second set of values has scattering in proportion to the density of states, which in doped crystals missed measurements by more, nearly always falling short, and sometimes had the wrong sign.", "Doping only moves the Fermi level in the static crystal's bands, which is crude at 10²¹ per cm³. Phonon drag and polarons are left out, and whether the crystal can be so doped or so heated isn't calculated.", "The remaining notes are on the crystal's structure and ground state.", "The gap in r²SCAN is typically 20 to 30% too narrow, by our tests."], "caution": "Some of these results are doubtful; see the notes after them.", "structure": {"cell": {"a": 5.754, "c": 10.965}, "sites": [["Cd", "2a", 0, 0, 0], ["Zn", "2c", 0, 0.5, 0.25], ["Si", "2b", 0, 0, 0.5], ["Si", "2d", 0, 0.5, 0.75], ["As", "8g", 0.2232, 0.2391, 0.63]], "relaxed_in": "r²SCAN", "starting_structure": "a calculated one from the Open Quantum Materials Database"}, "values": {"net_doping_per_cm3": [1e+18, 1e+19, 1e+20, 1e+21], "seebeck_coefficient_microvolt_per_K": {"300 K": [-233, -127, -94, -43], "600 K": [-440, -278, -178, -84], "900 K": [-588, -399, -245, -118]}, "seebeck_coefficient_with_scattering_by_density_of_states_microvolt_per_K": {"300 K": [-157, -2, 2, -15], "600 K": [-272, -94, -1, -25], "900 K": [-375, -184, -42, -29]}, "seebeck_coefficient_by_axis_microvolt_per_K": {"a": {"300 K": [-237, -130, -91, -43], "600 K": [-441, -278, -173, -85], "900 K": [-585, -396, -241, -120]}, "c": {"300 K": [-226, -119, -103, -43], "600 K": [-438, -280, -190, -83], "900 K": [-595, -407, -253, -114]}}, "conductivity_over_relaxation_time_1e18_per_ohm_m_s": {"300 K": [0.22, 1.7, 11, 76], "600 K": [0.15, 1.3, 9.8, 74], "900 K": [0.1, 1.0, 8.9, 70]}, "conductivity_over_relaxation_time_by_axis_1e18_per_ohm_m_s": {"a": {"300 K": [0.24, 1.9, 12, 78], "600 K": [0.16, 1.4, 11, 77], "900 K": [0.11, 1.1, 9.5, 73]}, "c": {"300 K": [0.2, 1.4, 8.2, 73], "600 K": [0.12, 1.1, 8.2, 70], "900 K": [0.09, 0.87, 7.8, 65]}}, "undoped_seebeck_coefficient_microvolt_per_K": {"900 K": -407}, "undoped_seebeck_coefficient_with_scattering_by_density_of_states_microvolt_per_K": {"900 K": -816}, "undoped_seebeck_coefficient_by_axis_microvolt_per_K": {"a": {"900 K": -460}, "c": {"900 K": -290}}, "undoped_conductivity_over_relaxation_time_1e18_per_ohm_m_s": {"900 K": 0.0002}, "undoped_conductivity_over_relaxation_time_by_axis_1e18_per_ohm_m_s": {"a": {"900 K": 0.00021}, "c": {"900 K": 0.00018}}, "undoped_carriers_of_each_sign_per_cm3": {"900 K": 1300000000000000.0}, "fermi_level_above_the_conduction_band_bottom_eV": {"300 K": [0.01, 0.11, 0.23, 0.45], "600 K": [-0.09, 0.04, 0.2, 0.44], "900 K": [-0.24, -0.06, 0.14, 0.41]}, "conductivity_mass_in_electron_masses": {"300 K": [0.13, 0.16, 0.27, 0.37], "600 K": [0.19, 0.22, 0.29, 0.38], "900 K": [0.27, 0.28, 0.32, 0.4]}, "seebeck_mass_in_electron_masses": {"300 K": [0.13, 0.23, 0.72, 1.4], "600 K": [0.33, 0.43, 0.85, 1.5], "900 K": [0.69, 0.74, 1.0, 1.5]}, "highest_power_factor_over_relaxation_time_1e10_W_per_m_K2_s": {"300 K": 15, "600 K": 53, "900 K": 97}, "doping_at_that_power_factor_per_cm3": {"300 K": 4e+20, "600 K": 1e+21, "900 K": 1e+21}, "seebeck_coefficient_at_that_power_factor_microvolt_per_K": {"300 K": -66, "600 K": -86, "900 K": -120}, "with_a_coefficient_of_at_least_100_microvolt_per_K": {"highest_power_factor_over_relaxation_time_1e10_W_per_m_K2_s": {"300 K": 7.5, "600 K": 52}, "doping_at_that_power_factor_per_cm3": {"300 K": 7e+19, "600 K": 7e+20}, "seebeck_coefficient_at_that_power_factor_microvolt_per_K": {"300 K": -100, "600 K": -101}}, "gap_of_these_bands_eV": 1.62}, "ground_state": {"method": "r²SCAN", "program": "dft", "energy_above_hull_meV_per_atom": 12, "magnetic_order": "none"}, "notes_on_the_results": {"notes": ["The bands are r²SCAN's, corrected by a fit to HSE06's own levels at 37 k-points. Near the edges the fit misses a point that is left out of it by about 3 meV, on average.", "The bands have a gap of 1.62 eV, against a gap of 1.24 eV in r²SCAN with spin–orbit coupling.", "Within 0.3 eV of their bottom, the conduction bands have minima at Γ (one valley), at the zone-boundary point k = (0.5, 0.5, 0) (2 valleys, 0.13 eV higher), at Γ (one valley, 0.19 eV higher) and at a point near k = (0.17, 0, 1) (4 valleys, 0.26 eV higher). Here k is in the reciprocal axes of the conventional cell. Valleys with a barrier of under 15 meV between them count as one.", "The undoped values hang on the gap, and the coefficient above all on the assumption that electrons and holes have the same relaxation time. At 900 K they hold only for a perfect crystal, since a real one's defects can outnumber so few carriers. At 900 K the coefficient can be tens of μV/K off, since the sums count no state over 18 kT from the Fermi level. At 300 and 600 K the gap is too wide for the sums to give them.", "The highest power factor is sought among the dopings of 10¹⁷ to 10²¹ per cm³ that give the coefficient the carriers' own sign, and leave the Fermi level within 0.5 eV of the gap. At 300 and 600 K its coefficient is under 100 μV/K in size, so the carriers' own conduction of heat would leave a poor thermoelectric."], "on_the_method": {"known_error": "In our only tests with gaps over 1 eV in r²SCAN, on three oxides and TiCoSb, whose gaps reach 2.2 eV, it fell short of all 14 measured coefficients, typically by a third."}}, "run_times": {"this_property": ["r²SCAN+SOC single point with band energies, 6 runs (8 atoms, 4×4×4 k-mesh): from 11 s (bands at 14 k-points) to 40 s (bands at 138 k-points) on 16 vCPUs (AMD EPYC), summing to 2.6 min.", "r²SCAN+SOC single point with band energies, 3 runs (8 atoms, 4×4×4 k-mesh): from 19 s to 32 s (both of those: bands at 6 k-points) on 4 vCPUs (AMD EPYC), summing to 80 s.", "Gaussian-process model of a hybrid's correction to the bands, 3 runs: 1 to 2 s each on 4 vCPUs (AMD EPYC), summing to 5 s.", "HSE06+SOC single point with band energies, 2 runs (8 atoms, 3×3×3 k-mesh, light settings): 2.0 min (bands at 13 k-points) and 2.8 min (bands at 18 k-points) on 16 vCPUs (AMD EPYC).", "BoltzTraP2, band interpolation and Boltzmann transport (8 atoms, 14 bands, 338 irreducible k-points): 14 s on 4 vCPUs (AMD EPYC).", "BoltzTraP2, band interpolation and search for valleys (8 atoms, 14 bands, 338 irreducible k-points): 12 s on 4 vCPUs (AMD EPYC).", "Together these used 2.1 vCPU-hours."]}}